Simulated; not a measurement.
{"defect": "a vacancy of N", "place": "in the electrode's outer plane at interface 1", "stack": "monoclinic HfO₂(001) between TaN(001) electrodes", "series": ["The electrode's outermost N site at interface 1, in a stack of monoclinic HfO₂(001) between TaN(001) electrodes, by what takes it", "A vacancy of N, in a stack of monoclinic HfO₂(001) between TaN(001) electrodes, by its depth"], "model": "The clean cell has 310 atoms and an area of 132 Å², with sides of 11.5 and 11.6 Å. It repeats the electrode and the oxide with no vacuum, so it's a shorted capacitor with two interfaces, whose outer planes of metal are 19.0 Å apart. The electrode is 5 atomic planes of stoichiometric rock-salt TaN(001). It's strained by +3.4% and +2.0% in the plane, to fit the oxide, which has r²SCAN's lattice. The oxide has its exact formula, with no further oxygen for the electrode. From interface 1 to 2, its planes of 10 cations have 12, 18, 20, 20, 20, 19 and 11 O atoms before, between and after them. The electrode has drawn O outwards, so that the oxide's outer layers are rebuilt and have O vacancies of their own. The learned potential PET-MAD annealed its faces from 2200 K, with springs that kept the electrode whole and the layers from mixing. r²SCAN took the lowest of 2 such stacks, tried 28 local disturbances on it (none of the last round lowered it by over 0.06 eV), and relaxed its atoms and period. It is one model, and a real interface has many structures. ", "method": "Plane-wave PAW DFT, with waves that fade out about a cutoff of 510 eV and end at 561, a shifted 2×2×1 k-mesh and 0.2 eV of Gaussian smearing, extrapolated to none. The meta-GGA r²SCAN relaxed all the atoms. The screened hybrid HSE06, the meta-GGA LAK and the GGA PBEsol are single points on its structures. Each functional's last run had a search for lower electronic states, and a free spin unless a note says otherwise. A hybrid gives the oxide the widest gap of these, and is the least suited to the metal. The learned potential PET-MAD relaxed 18 starts at this site. r²SCAN relaxed 3 of the resulting forms. Before r²SCAN's lowest form was chosen, another learned potential relaxed 64 distortions of the best so far, and r²SCAN relaxed 1 of the new forms that it gave. The lattice is the clean stack's. Every formation energy includes r²SCAN's step to a 4×4×1 mesh, which is +0.01 eV. The oxide's band edges are its bulk's in the same functional, lined up by the potential at its inner atoms. The cell is neutral, so any charge on the defect comes from the electrodes, whose Fermi level sets it. Every value is for this cell's 7.5 × 10¹³ defects per cm², with no correction to a lone defect. Inside the oxide that density favours smaller charges, lowers a positive defect's levels and raises a negative one's. No value has vibrations or temperature.", "known_errors": "Against 10 measured barriers for electrons, in stacks with stoichiometric interfaces, HSE06 was 1.34 eV off on average (42% of their size), mostly too low. That failed our check, as it did no better between like cases than predicting no change. Against 8 measured barriers for electrons, in stacks with oxidised interfaces, HSE06 was 0.80 eV off on average (25% of their size), mostly too low. That failed our check, as it did no better between like cases than predicting no change. A defect's shift of the barrier had the measured sign in 9 of 9 cases in HSE06, as a median over sites, though 7 of those medians were under 0.1 eV. No formation energy or size of a shift was checked. Where this model's barriers differ from a real gate's, a defect inside the oxide can take another charge there, and its energy differs by about its charge times that. In r²SCAN, doubling the cell's area (at one k-point) lowered the formation energies of charged defects inside the oxide by 0.07 to 0.21 eV in HfO₂ (four cases, averaging 3.5% of their mean size) and by 0.4 to 0.5 eV in SiO₂ (three, 23%). It moved two in amorphous Al₂O₃ by −0.1 and +0.7 eV, the second of which had rebuilt the small cell's glass, and two at an interface by up to 0.06 eV. A harder search, from other random starts, agreed within 0.02 eV in 22 of 23 sampled cases, and lowered one O vacancy in a glass by 1.4 eV (23%). Both used only PET-MAD. Further starts from another learned potential lowered 5 of 50 cases by over 0.1 eV, by a median of 0.4 eV (19%) and up to 4.8, and the method says whether this case had those. No search annealed, so a lower form can still be missed, above all in a glass.", "notes": ["The barrier's shift is this form's, and not the defect's in general. In r²SCAN another form, in which no atom has left its site, is 0.17 eV higher, and at this cell's density shifts it by +0.00 eV instead of +0.26.", "The clean oxide has filled states of its own in its gap, 0.5 eV under the Fermi level in r²SCAN."], "conventions": "A formation energy exchanges atoms with N₂ molecules. Edges and peaks count from the Fermi level, and the near atoms' places from the defect, with z rising through the oxide from interface 1 to 2. The barrier runs from the Fermi level to the oxide's conduction edge. The bands' shift fades towards a far electrode because the two are shorted. The barrier's shift follows that of the bands back to the nearer interface, and a positive one raises the electrode's effective work function.", "the_site_in_the_clean_stack_in_r²SCAN": [{"atom": "N107", "bonds_angstrom": ["Ta 2.03", "Ta 2.22", "Ta 2.25", "Ta 2.29", "Ta 2.29"], "bader_charge": -1.72}], "formation_energy_eV": {"HSE06": 2.6, "LAK": 2.34, "r²SCAN": 2.8, "PBEsol": 3.06}, "shift_of_that_barrier_eV": {"HSE06": 0.29, "LAK": 0.29, "r²SCAN": 0.26, "PBEsol": 0.21}, "agreement_of_the_functionals": {"formation_energy": "the same sign in all, with a spread of 0.72 eV, or 27% of its mean size", "shift_of_the_barrier": "the same sign in all, with a spread of 0.08 eV, or 30% of its mean size"}, "relaxed_structure": {"r²SCAN": {"bonds_angstrom": {"Ta118": {"O131": 2.07, "N108": 2.09, "N84": 2.12, "N113": 2.28}, "Ta87": {"N79": 2.16, "N80": 2.2, "N55": 2.25, "N84": 2.29, "N83": 2.3}, "Ta117": {"O155": 2.19, "N112": 2.21, "N83": 2.21, "N106": 2.23, "N113": 2.29}, "Ta110": {"O135": 2.06, "N80": 2.28, "N105": 2.3, "N120": 2.38, "N108": 2.49, "Ta109": 2.89}, "Ta109": {"O139": 2.04, "N115": 2.19, "N79": 2.26, "N106": 2.28, "N105": 2.32, "Ta110": 2.89}}, "distances_across_the_vacancy_angstrom": {"Ta118–Ta117": {"now": 2.99, "clean": 2.88}, "Ta118–Ta87": {"now": 2.79, "clean": 2.92}, "Ta118–Ta110": {"now": 2.98, "clean": 3.11}, "Ta110–Ta109": {"now": 2.89, "clean": 3.13}, "Ta87–Ta117": {"now": 3.07, "clean": 3.18}, "Ta87–Ta110": {"now": 2.9, "clean": 3.27}}, "new_bonds_between_host_atoms_angstrom": {"O131–Hf143": 2.42, "O135–Hf150": 2.19}, "broken_bonds_angstrom": {"O135–Hf146": 3.07, "Hf145–O169": 2.84}, "largest_move_of_a_host_atom_angstrom": {"within 5 Å": 1.25, "beyond": 0.41}, "near_atoms_angstrom": {"Ta87": [0.09, 0.21, -1.8], "Ta118": [-1.92, -0.29, 0.07], "Ta109": [2.07, 0.62, 0.16], "Ta117": [0.37, -2.21, 0.07], "Ta110": [-0.34, 2.22, 0.25], "N84": [-2.12, -0.32, -2.04], "N83": [0.59, -2.01, -2.12], "N106": [2.51, -1.62, 0.08], "O139": [2.15, 0.06, 2.12], "N79": [2.21, 0.52, -2.09], "N80": [-0.38, 2.34, -2.03], "O155": [0.29, -2.17, 2.26], "N113": [-1.88, -2.55, 0.34], "N108": [-2.74, 1.63, 0.01], "O131": [-2.59, -0.61, 2.0], "Hf145": [1.5, 2.93], "N105": [1.84, 2.93, 0.11], "O135": [-0.15, 3.02, 2.15], "N55": [0.1, 0.37, -4.04], "N115": [4.18, 1.18, 0.0], "N112": [0.75, -4.38, -0.05], "N120": [-1.0, 4.5, 0.03]}}}, "other_minima_without_the_electronic_search": {"r²SCAN": [{"eV_higher": 0.17}, {"eV_higher": 0.24}]}, "electrons": {"HSE06": {"oxide_edges_nearest_the_defect_in_the_clean_stack_eV": {"valence": -4.72}, "bader_charges": {"Ta118": 1.58, "Ta87": 1.48, "Ta117": 1.68, "Ta110": 1.29, "Ta109": 1.77}, "their_changes_from_the_clean_stack": {"Ta118": -0.66, "Ta87": -0.25, "Ta117": -0.21, "Ta110": -0.71, "Ta109": -0.62}, "spin_on_the_near_atoms_muB": 0.0, "shift_of_the_oxide's_bands_eV_by_distance_from_that_interface": {"4 Å": 0.22, "7 Å": 0.17, "10 Å": 0.1, "12 Å": 0.05, "15 Å": -0.01}}, "LAK": {"oxide_edges_nearest_the_defect_in_the_clean_stack_eV": {"valence": -4.11, "conduction": 0.7}, "bader_charges": {"Ta118": 1.59, "Ta87": 1.52, "Ta117": 1.74, "Ta110": 1.31, "Ta109": 1.8}, "their_changes_from_the_clean_stack": {"Ta118": -0.7, "Ta87": -0.27, "Ta117": -0.21, "Ta110": -0.76, "Ta109": -0.66}, "spin_on_the_near_atoms_muB": 0.0, "shift_of_the_oxide's_bands_eV_by_distance_from_that_interface": {"4 Å": 0.22, "7 Å": 0.18, "10 Å": 0.11, "12 Å": 0.05, "15 Å": 0.0}}, "r²SCAN": {"oxide_edges_nearest_the_defect_in_the_clean_stack_eV": {"valence": -3.93}, "bader_charges": {"Ta118": 1.55, "Ta87": 1.46, "Ta117": 1.66, "Ta110": 1.28, "Ta109": 1.74}, "their_changes_from_the_clean_stack": {"Ta118": -0.64, "Ta87": -0.25, "Ta117": -0.22, "Ta110": -0.7, "Ta109": -0.61}, "spin_on_the_near_atoms_muB": 0.0, "shift_of_the_oxide's_bands_eV_by_distance_from_that_interface": {"4 Å": 0.2, "7 Å": 0.16, "10 Å": 0.1, "12 Å": 0.05, "15 Å": -0.01}}, "PBEsol": {"oxide_edges_nearest_the_defect_in_the_clean_stack_eV": {"valence": -3.5}, "bader_charges": {"Ta118": 1.48, "Ta87": 1.38, "Ta117": 1.57, "Ta110": 1.24, "Ta109": 1.65}, "their_changes_from_the_clean_stack": {"Ta118": -0.58, "Ta87": -0.24, "Ta117": -0.22, "Ta110": -0.63, "Ta109": -0.57}, "spin_on_the_near_atoms_muB": 0.0, "shift_of_the_oxide's_bands_eV_by_distance_from_that_interface": {"4 Å": 0.16, "7 Å": 0.12, "10 Å": 0.07, "12 Å": 0.04, "15 Å": -0.01}}}, "run_times": ["search of the defect's forms with the learned potential PET-MAD (309 atoms): 260 s on 16 vCPUs (Intel Xeon).", "relaxation with r²SCAN (310 atoms): 14 s on one H200.", "single point with r²SCAN, 4 runs (309 to 310 atoms): 476 to 2,166 s each on 32 vCPUs (AMD EPYC, Intel Xeon).", "relaxation with r²SCAN, 5 runs (309 to 310 atoms): 489 to 1,075 s each on 32 vCPUs (AMD EPYC, Intel Xeon).", "relaxations with a learned potential, and not DFT (309 atoms): 14 s on one shared H100.", "single point with HSE06, 2 runs (309 to 310 atoms): 318 to 352 s each on one H200.", "single point with LAK, 2 runs (309 to 310 atoms): 2,741 to 4,027 s each on 32 vCPUs (AMD EPYC, Intel Xeon).", "single point with PBEsol, 2 runs (309 to 310 atoms): 1,035 to 1,678 s each on 32 vCPUs (AMD EPYC, Intel Xeon)."]}